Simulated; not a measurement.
{"formula": "Sr2AgF8", "space_group": "Immm", "property": "Bader charges", "method": {"name": "r²SCAN, with Bader's analysis of the density", "program": "our DFT code", "known_error": "In our tests on over 100 crystals, our DFT code's and VASP's mean charges of an element differed by 0.01 e in the median, and by about 0.3 e at most, in perchlorates, where our DFT code's match a calculation with all the electrons."}, "notes": ["Sites are numbered by element in the order of the structure's list, and are given only where an element's atoms differ by 0.05 e or more.", "A Bader charge is not an oxidation state: in a salt it's usually smaller, and in an alloy it also counts how the atoms share the space.", "Our own script averages the atoms' charges, and gives any maximum of the density on a bond between two like atoms of a non-metal or metalloid to those atoms.", "The remaining notes are on the crystal's structure and ground state.", "Where the moments lie on non-metals, the gap in r²SCAN can be far narrower than a hybrid functional's.", "r²SCAN can choose the wrong magnetic order, or give one to a crystal that really has none."], "values": {"mean_charges_e": {"Ag": 1.54, "Sr": 1.74, "F": -0.63}, "charges_of_unlike_sites_e": {"F1": -0.46, "F2": -0.82, "F3": -0.62}, "mean_basin_volumes_Å3": {"Ag": 13.5, "Sr": 15.6, "F": 12.5}}, "structure": {"cell": {"a": 4.442, "b": 5.129, "c": 12.724}, "sites": [["Ag", "2a", 0, 0, 0], ["Sr", "4i", 0, 0, 0.3171], ["F", "4h", 0, 0.1942, 0.5], ["F", "4j", 0.5, 0, 0.2148], ["F", "8l", 0, 0.2471, 0.1154]], "relaxed_in": "r²SCAN", "starting_structure": "a calculated one from the Alexandria database"}, "ground_state": {"method": "r²SCAN", "program": "our DFT code", "energy_above_hull_meV_per_atom": 40, "magnetic_order": "antiferromagnetic"}, "run_times": {"this_property": ["Our DFT code, r²SCAN single point with Bader charges (22 atoms, 120 k-points, spin-polarised): 21 s on 16 vCPUs (AMD EPYC)."]}}